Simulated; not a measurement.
{"material": "amorphous SiO₂/largely crystalline HfO₂ with an oxide layer of 50% Ag and 50% Tl", "family": "dipole layers between amorphous silica and largely crystalline hafnia", "design": {"dopant": "Ag", "codopant": "Tl", "share": 50}, "added_cations_1e14_per_cm2": {"Ag": 3.63, "Tl": 3.63}, "method": "Learned potentials made this structure. NEP89 quenched the two films, and PET-MAD relaxed them, and then, with every mass set to 25 u, melted the middle of the stack at 5000 K, held it at 3200 K for 4.5 ps, cooled it to 1400 K in 9 ps and then to 100 K, and relaxed it. r²SCAN at 500 eV (PAW, Γ point, dipole correction) then relaxed it for up to 12 steps, towards 0.12 eV/Å. Atoms tagged 0 stayed where the potentials put them, and those tagged 2 moved as one body. The undoped stacks' and crystalline oxides' values were calculated beforehand in the DFT code, with the same PAW files. A threshold shift is the vacuum step of a blank, which is the same stack with a layer of HfO₂, less this stack's.", "check_against_measurements": "This method missed its check: for six elements, differences between mean shifts were 0.32 V off, where 0.25 was allowed and predicting no change gives 0.44. That supports a large change's direction, and not its size. The other quantities are unchecked. No measured shift was compared for Ag. No measured shift was compared for Tl.", "limits": "There is no silicon channel, gate metal or fixed charge, and the layer was put at the interface by hand. The potentials have no explicit long-range electrostatics. PET-MAD's energies favour large dipoles more than r²SCAN's do, so it probably exaggerates differences between layers. The slab's free faces can set its gap. The melt's height is fixed by an assumed volume for each oxide, which the added thickness mostly repeats.", "note": "This is one small glass. Its step scatters from glass to glass by 0.6 to 1.2 V, depending on the layer, so only the mean of many is a prediction. A state's shares are as the DFT code divides it among the atoms, and another division would give other shares.", "zero_of_the_shifts": "The blank only adds HfO₂ to HfO₂, which should shift nothing, yet its vacuum step lies 0.26 ± 0.05 V from that of the stack with no layer, for an unknown cause. So the zero of these shifts is unsure by about that much, and those from the blank were mostly more negative than the measured ones.", "threshold_shift_of_all_cells_V": {"mean": -0.949, "standard_error": 0.081, "cells": 123, "mean_from_the_stack_with_no_layer": -0.672}, "r2SCAN": {"vacuum_step_hafnia_less_silica_eV": -0.784, "slab_gap_eV": 2.446, "highest_filled_state_shares": {"O": 0.55, "Si": 0.01, "Hf": 0.03, "Ag": 0.17, "Tl": 0.25}, "lowest_empty_state_shares": {"O": 0.3, "Si": 0.02, "Hf": 0.02, "Ag": 0.32, "Tl": 0.35}, "threshold_shift_V": -0.604, "largest_force_left_eV_per_angstrom": 0.107, "dopants": {"Ag": {"effective_coordination_number": 2.46, "oxygen_bond_angstrom": 2.192, "share_of_its_oxygens_on_Si": 0.75, "share_of_its_oxygens_on_Hf": 0.25}, "Tl": {"effective_coordination_number": 3.13, "oxygen_bond_angstrom": 2.623, "share_of_its_oxygens_on_Si": 0.43, "share_of_its_oxygens_on_Hf": 0.64}}, "Si_O_Si_bridges": 44, "oxygens_on_one_Si": 8, "O_O_bonds": 0}, "structure_from_the_learned_potentials": {"cell_angstrom": [10.5, 10.5, 29.0], "elements": "O O O Si O O Si Si O O O O O O Si O O Si Si O O O Si O O Si Si Si Si O O O Si Si O O O O O O O O O Si O Si O O O O O O Si Si Si O Si O Si O Si O O Si O Si Si O O O O O O O Hf O O O Hf O O O Hf O O O O Hf Hf Hf O Hf Hf Hf O Hf Hf O Hf O Hf Hf O O O Hf Hf O O O O O Hf O O O Hf O O O Hf Hf O Hf O Hf Hf O O O O O O O O O Hf O O O O O O O Ag Tl O Ag Ag Ag O O O Tl Tl Tl", "tags": "001010111011001110000110000011110101011110001100110011000111111100001100212122211211121222112121112111212212211112122212222121111112221122221212111111111111", "positions_angstrom": [[1.993, 1.491, 8.962], [4.124, 2.274, 7.565], [2.167, 8.543, 12.508], [9.264, 4.665, 6.041], [5.959, 9.173, 10.127], [5.684, 2.677, 5.534], [4.838, 10.283, 9.629], [3.51, 3.976, 11.439], [8.751, 3.222, 9.838], [8.797, 4.752, 7.595], [8.893, 8.624, 9.962], [0.69, 5.713, 9.71], [2.145, 7.383, 8.025], [10.11, 0.345, 8.717], [6.398, 5.139, 10.841], [10.095, 9.185, 12.274], [3.326, 3.478, 9.909], [0.971, 0.713, 7.954], [4.201, 2.12, 5.959], [4.209, 0.537, 5.597], [8.827, 8.846, 6.05], [7.449, 8.701, 12.258], [8.781, 10.108, 9.231], [0.707, 1.694, 6.672], [6.186, 9.282, 6.03], [2.077, 8.446, 6.792], [9.853, 7.606, 6.36], [4.667, 9.713, 6.418], [7.437, 3.159, 16.385], [4.829, 8.39, 12.41], [0.06, 2.233, 14.09], [6.678, 4.685, 9.297], [0.854, 7.152, 8.99], [8.878, 3.604, 11.418], [7.365, 2.613, 7.664], [3.206, 3.049, 12.714], [4.688, 10.034, 8.006], [5.225, 1.276, 9.958], [0.35, 6.67, 12.176], [1.01, 8.25, 10.179], [3.554, 10.466, 13.417], [10.065, 7.369, 7.986], [2.804, 2.816, 5.386], [7.881, 3.848, 8.582], [3.558, 9.866, 10.647], [8.994, 1.985, 14.033], [1.689, 9.894, 7.397], [1.978, 3.761, 7.663], [10.378, 4.153, 11.702], [6.271, 6.725, 10.934], [3.549, 8.567, 6.117], [7.71, 10.076, 8.054], [3.54, 9.378, 12.202], [0.849, 5.384, 11.292], [2.926, 2.761, 8.532], [8.186, 3.61, 5.368], [1.425, 3.113, 6.278], [5.067, 4.498, 11.5], [8.703, 9.306, 11.45], [8.539, 2.367, 12.447], [6.1, 8.233, 11.422], [8.446, 0.278, 10.726], [8.677, 3.352, 17.486], [0.791, 8.188, 11.778], [9.304, 6.249, 5.624], [7.235, 2.443, 6.042], [7.643, 9.903, 6.443], [7.726, 0.898, 5.751], [7.722, 4.715, 11.708], [2.415, 5.2, 11.618], [0.268, 4.088, 5.707], [0.856, 7.983, 5.809], [8.365, 4.878, 23.58], [7.106, 8.61, 19.468], [1.821, 3.125, 23.204], [7.079, 1.088, 19.295], [8.362, 1.378, 23.576], [0.349, 10.126, 21.819], [9.736, 8.375, 22.105], [4.27, 1.395, 19.999], [9.496, 1.415, 20.008], [0.347, 3.127, 21.817], [8.545, 9.614, 16.014], [9.351, 10.046, 17.791], [0.635, 4.997, 15.948], [3.072, 10.133, 21.621], [1.548, 6.717, 17.784], [1.821, 10.126, 23.206], [1.822, 6.624, 23.2], [7.072, 6.625, 23.208], [4.229, 6.684, 17.782], [2.583, 3.022, 19.468], [4.487, 8.378, 22.102], [2.942, 10.067, 19.379], [3.116, 8.378, 23.572], [8.423, 10.186, 19.581], [8.292, 6.769, 19.511], [8.547, 0.493, 14.513], [7.068, 3.125, 23.205], [1.058, 3.176, 18.114], [5.278, 4.853, 18.118], [0.342, 5.012, 17.943], [0.672, 1.377, 23.632], [6.395, 3.457, 19.074], [3.116, 4.875, 23.57], [9.735, 1.376, 22.105], [8.286, 2.98, 19.475], [5.924, 8.38, 23.632], [5.597, 3.125, 21.814], [4.653, 10.156, 18.008], [3.998, 3.108, 17.932], [1.951, 9.595, 17.484], [5.405, 1.574, 18.315], [3.074, 6.627, 21.616], [4.317, 8.306, 19.902], [5.6, 6.628, 21.818], [4.483, 1.375, 22.105], [0.674, 4.879, 23.63], [1.825, 1.165, 19.476], [8.323, 10.126, 21.621], [7.07, 10.126, 23.204], [9.733, 4.876, 22.105], [8.366, 8.376, 23.578], [5.619, 8.25, 18.172], [0.674, 8.373, 23.631], [2.88, 6.661, 19.465], [0.381, 8.392, 18.038], [6.625, 1.769, 16.652], [1.725, 8.412, 19.686], [10.065, 8.416, 15.947], [6.625, 6.321, 18.57], [8.322, 6.626, 21.622], [0.35, 6.625, 21.811], [5.923, 4.876, 23.629], [9.613, 8.401, 19.914], [9.499, 6.685, 17.949], [4.486, 4.876, 22.1], [5.921, 1.375, 23.631], [3.068, 3.122, 21.617], [3.114, 1.378, 23.58], [4.233, 4.998, 19.927], [8.319, 3.13, 21.62], [6.371, 4.38, 16.437], [5.602, 10.127, 21.812], [1.742, 3.95, 14.325], [2.381, 6.746, 15.442], [6.887, 8.747, 16.622], [2.807, 9.865, 15.511], [1.688, 1.053, 13.526], [6.585, 1.685, 11.459], [1.671, 4.991, 19.607], [9.228, 4.834, 19.833], [8.155, 3.085, 14.912], [0.669, 1.409, 16.703], [9.099, 6.087, 15.002], [5.066, 1.995, 13.864]]}, "structure_after_r2SCAN": {"cell_angstrom": [10.5, 10.5, 29.0], "elements": "O O O Si O O Si Si O O O O O O Si O O Si Si O O O Si O O Si Si Si Si O O O Si Si O O O O O O O O O Si O Si O O O O O O Si Si Si O Si O Si O Si O O Si O Si Si O O O O O O O Hf O O O Hf O O O Hf O O O O Hf Hf Hf O Hf Hf Hf O Hf Hf O Hf O Hf Hf O O O Hf Hf O O O O O Hf O O O Hf O O O Hf Hf O Hf O Hf Hf O O O O O O O O O Hf O O O O O O O Ag Tl O Ag Ag Ag O O O Tl Tl Tl", "tags": "001010111011001110000110000011110101011110001100110011000111111100001100212122211211121222112121112111212212211112122212222121111112221122221212111111111111", "positions_angstrom": [[1.993, 1.491, 8.962], [4.124, 2.274, 7.565], [2.173, 8.666, 12.476], [9.264, 4.665, 6.041], [6.002, 9.232, 10.107], [5.684, 2.677, 5.534], [4.86, 10.311, 9.605], [3.59, 4.002, 11.406], [8.798, 3.239, 9.784], [8.797, 4.752, 7.595], [8.885, 8.611, 9.954], [0.734, 5.72, 9.705], [2.145, 7.383, 8.025], [10.11, 0.345, 8.717], [6.448, 5.183, 10.781], [10.069, 9.152, 12.279], [3.364, 3.486, 9.891], [0.971, 0.713, 7.954], [4.201, 2.12, 5.959], [4.209, 0.537, 5.597], [8.827, 8.846, 6.05], [7.422, 8.715, 12.24], [8.787, 10.097, 9.227], [0.707, 1.694, 6.672], [6.186, 9.282, 6.03], [2.077, 8.446, 6.792], [9.853, 7.606, 6.36], [4.667, 9.713, 6.418], [8.005, 3.441, 16.148], [4.786, 8.215, 12.239], [0.402, 2.295, 13.684], [6.666, 4.666, 9.257], [0.854, 7.152, 8.99], [8.932, 3.653, 11.346], [7.365, 2.613, 7.664], [3.392, 3.066, 12.688], [4.688, 10.034, 8.006], [5.236, 1.302, 9.952], [0.448, 6.694, 12.182], [0.995, 8.266, 10.167], [3.877, 10.451, 13.236], [10.065, 7.369, 7.986], [2.804, 2.816, 5.386], [7.881, 3.848, 8.582], [3.568, 9.84, 10.549], [9.345, 2.089, 13.807], [1.689, 9.894, 7.397], [1.978, 3.761, 7.663], [10.411, 4.21, 11.657], [6.419, 6.769, 10.773], [3.549, 8.567, 6.117], [7.71, 10.076, 8.054], [3.61, 9.341, 12.092], [0.913, 5.409, 11.286], [2.926, 2.761, 8.532], [8.186, 3.61, 5.368], [1.425, 3.113, 6.278], [5.104, 4.617, 11.447], [8.692, 9.294, 11.441], [8.642, 2.38, 12.311], [6.126, 8.22, 11.342], [8.458, 0.267, 10.72], [9.251, 3.605, 17.241], [0.809, 8.223, 11.771], [9.304, 6.249, 5.624], [7.235, 2.443, 6.042], [7.643, 9.903, 6.443], [7.726, 0.898, 5.751], [7.762, 4.74, 11.643], [2.469, 5.196, 11.606], [0.268, 4.088, 5.707], [0.856, 7.983, 5.809], [8.965, 5.168, 23.29], [7.69, 8.907, 19.158], [2.42, 3.415, 22.914], [7.666, 1.378, 19.007], [8.962, 1.668, 23.285], [0.949, 10.416, 21.528], [10.335, 8.665, 21.815], [4.858, 1.694, 19.722], [10.085, 1.696, 19.707], [0.947, 3.417, 21.526], [9.106, 9.714, 15.731], [9.877, 10.278, 17.47], [0.953, 5.259, 15.726], [3.672, 10.423, 21.33], [2.082, 6.955, 17.531], [2.421, 10.416, 22.916], [2.421, 6.914, 22.909], [7.672, 6.915, 22.917], [4.777, 6.947, 17.501], [3.198, 3.344, 19.178], [5.087, 8.668, 21.812], [3.52, 10.358, 19.107], [3.715, 8.668, 23.282], [9.012, 10.476, 19.288], [8.845, 7.081, 19.234], [8.887, 0.626, 14.325], [7.668, 3.415, 22.914], [1.734, 3.514, 17.773], [5.847, 5.132, 17.828], [0.848, 5.279, 17.763], [1.272, 1.667, 23.342], [6.958, 3.74, 18.797], [3.716, 5.165, 23.28], [10.335, 1.666, 21.814], [8.83, 3.247, 19.217], [6.524, 8.67, 23.342], [6.197, 3.415, 21.524], [5.229, 10.426, 17.734], [4.597, 3.391, 17.621], [2.492, 9.894, 17.244], [5.973, 1.843, 18.043], [3.674, 6.917, 21.326], [4.901, 8.583, 19.626], [6.2, 6.918, 21.527], [5.082, 1.665, 21.814], [1.274, 5.169, 23.34], [2.431, 1.477, 19.172], [8.923, 10.416, 21.331], [7.67, 10.416, 22.914], [10.333, 5.166, 21.815], [8.966, 8.666, 23.288], [6.169, 8.499, 17.9], [1.274, 8.663, 23.34], [3.438, 6.934, 19.192], [0.952, 8.649, 17.762], [7.144, 2.087, 16.392], [2.314, 8.687, 19.416], [10.725, 8.643, 15.67], [7.16, 6.596, 18.364], [8.922, 6.916, 21.332], [0.95, 6.915, 21.52], [6.523, 5.166, 23.339], [10.203, 8.699, 19.629], [10.011, 6.992, 17.658], [5.086, 5.166, 21.81], [6.521, 1.665, 23.34], [3.668, 3.412, 21.327], [3.714, 1.668, 23.29], [4.793, 5.249, 19.632], [8.919, 3.42, 21.33], [7.006, 4.716, 16.178], [6.202, 10.417, 21.521], [1.982, 4.004, 14.274], [2.762, 6.874, 15.098], [7.44, 8.881, 16.334], [3.276, 10.006, 15.297], [2.003, 1.058, 13.262], [6.655, 1.701, 11.401], [2.225, 5.273, 19.4], [9.828, 5.116, 19.521], [8.7, 3.304, 14.68], [1.213, 1.699, 16.47], [9.42, 6.302, 14.866], [5.298, 2.049, 13.875]]}, "run_times": ["melt and quench of 2 cells with the learned potential PET-MAD, 64 runs (156 atoms): 1,989 to 6,281 s each on 4 vCPUs (AMD EPYC, Intel Xeon).", "r²SCAN relaxation, 124 runs (156 atoms): 122 to 889 s each on 16 vCPUs (AMD EPYC, Intel Xeon).", "HSE06 single point, 4 runs (156 atoms): 450 to 810 s each on 16 vCPUs (AMD EPYC, Intel Xeon)."]}